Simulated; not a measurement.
{"formula": "Sc4SnSiC2", "space_group": "P-6m2", "property": "Mössbauer parameters", "of": {"nucleus": "119Sn"}, "method": {"name": "r²SCAN", "program": "dft", "known_error": "In our tests its isomer shifts missed 27 measured ones by 0.12 mm/s on average, and its splittings were typically a quarter off, and too large for tin(II)."}, "notes": ["The parameters are for atoms at rest. Velocities are for the γ ray of 23.87 keV. The splitting has the sign of eQVzz, for the excited level's tabulated quadrupole moment Q of −132 mb (Stone, IAEA, INDC(NDS)-0833, 2021).", "The isomer shift is against CaSnO₃ or SnO₂, from the density at the nucleus by a straight line that is fitted to the measured shifts of 27 sites. How well it ranks similar crystals hasn't been tested.", "Spin–orbit coupling is left out, which can move the gradients at and beside Sn. In our tests it moved some heavy elements' by next to nothing, and Bi's in Bi₂Se₃ by over half."], "values": {"sites": {"Sn": {"isomer_shift_mm_per_s": 2.25, "quadrupole_splitting_mm_per_s": 3.2, "Vzz_1e21_V_per_m2": -38.6, "asymmetry": 0, "Vzz_axis": "along c"}}}, "structure": {"cell": {"a": 3.342, "c": 14.327}, "sites": [["Sc", "2g", 0, 0, 0.3484], ["Sc", "2h", "1/3", "2/3", 0.1776], ["Sn", "1a", 0, 0, 0], ["Si", "1d", "1/3", "2/3", 0.5], ["C", "2i", "2/3", "1/3", 0.2598]], "relaxed_in": "r²SCAN", "starting_structure": "a calculated one from the Open Quantum Materials Database"}, "ground_state": {"method": "r²SCAN", "program": "dft", "energy_above_hull_meV_per_atom": 76, "magnetic_order": "none"}, "notes_on_the_results": {"notes": ["By Löwdin's projections, Sn's valence shell holds 1.55 s and 2.95 p electrons, of which the p orbital along the axis of Vzz holds 1.35 electrons, and the two across it 0.80 each on average. These counts move charge from anions to cations, so they compare only between sites with like neighbours, and to about 0.03 electron. In our tests such counts followed large changes of a gradient, but not always those of about 10%. In a few test crystals an s electron was worth about +3.6 mm/s of shift, and a p electron −0.4."]}, "run_times": {"this_property": ["r²SCAN single point with electric field gradients (8 atoms, 3,456 k-points): 13 s on 16 vCPUs (AMD EPYC).", "r²SCAN single point with electric field gradients (8 atoms, 1,805 k-points): 34 s on 4 vCPUs (Intel Xeon).", "r²SCAN single point (8 atoms, 900 k-points): 33 s on 4 vCPUs (Intel Xeon).", "Together these used 7.9 vCPU-minutes."]}}